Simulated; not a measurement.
{"pair": "Ge–Tl", "atomic_numbers": [32, 81], "series": ["Short-range repulsion between Ge and another atom", "Short-range repulsion between Tl and another atom"], "about": "The energy of two neutral atoms as they're pushed together, over that of the separate atoms in the same method. It sets how an ion scatters and slows in plasma etching, sputtering and implantation. Each value is that of the lowest electronic state found with the nuclei at rest. A real collision can be too fast to stay in that state, and can eject electrons, and in a solid the neighbours change the last few eV.", "method": "All-electron calculations in PySCF, spin-unrestricted, with scalar relativity (spin-free X2C), Gaussian nuclei, density fitting and no spin–orbit coupling. The basis is Dyall's uncontracted all-electron triple-zeta one, to which we added even-tempered diffuse functions, and d and f functions in its gaps. It has no counterpoise correction. Of the functionals, r²SCAN is the main one, and only ωB97M-V has a term for dispersion.", "search": "At each distance r²SCAN searched the spins and the numbers of filled σ, π, δ and φ orbitals, in the like double-zeta basis, with real orbitals and the symmetry C2v. It moved one electron at a time, tried the neighbouring distances' configurations and orbitals, and tried opposite spins on the two atoms. The other methods ranked up to twelve of its configurations within 2 eV of its lowest, in that basis. Its own lowest few and each of theirs were then run in the triple-zeta basis, where each method gives its lowest. They all start from r²SCAN's orbitals, so they can miss a state that it puts higher or lacks, as where Hartree–Fock would part the two spins further, or slide into another of the same symmetry. No solution's stability was tested, so one may be a saddle point, and too high. For each free atom, up to eight within 2 eV were run in every method. A d-block atom was also run from every high-spin filling of its s and d orbitals, and of their hybrids. Under about 100 eV, Hartree–Fock then made a like search of its own for the pair, and gives the lower of its two results. MP2 and CCSD(T) weren't run on that search's states.", "correlated_methods": "CCSD(T) is unrestricted MP2 in the triple-zeta basis, plus the difference between CCSD(T) and MP2 in the double-zeta one, without its highest empty orbitals. For the pair it's the lowest over the configurations that are lowest in r²SCAN, ωB97M-V or MP2. A run with an amplitude over 0.6 has broken down, and isn't counted, for the pair or for an atom. CCSD(T) also needs the same Hartree–Fock determinant in both bases. So under 100 eV it isn't given where a jump in the difference between their MP2 correlation energies suggests otherwise, as at about 0.2% of points. MP2 and CCSD(T) correlate the outer 27 of the 113 electrons, and are given only at distances where a gap still lies between those and the rest. In MP2 tests of four heavy pairs that freeze shallow shells, that raised the repulsion by up to 4% at 20 to 110 eV, and by up to 16% at a few eV.", "formulas": "ZBL, Kr–C and Molière aren't calculations of this pair. They're the general screened Coulomb formulas that simulators of sputtering and implantation use, with the last two on Firsov's screening length, as in SDTrimSP's manual (Mutzke et al., report IPP 2019-02).", "numerical_checks": "A sample of 89 pairs was searched again, about twice as widely. Atoms with open d shells are the hardest to search, and there is one such atom in 39 of those pairs, and two in 14. Of the sample's 1845 distances, the second search was over 0.05 eV lower at 5 (at worst by 0.08 eV, for Mg–La at 2.2 Å, or 4% of its energy of 2.11 eV), and the first at 4 (at worst by 0.12 eV, for Br–Zr at 2 Å, or 7.1% of its energy of -1.67 eV). At 24 test geometries of 12 pairs, a much finer grid, exact integrals on the same density, and dropping fewer nearly dependent functions each moved r²SCAN's repulsion by at most 0.004 eV, and at most 0.7%.", "lab_check": "This sort of pair hasn't been checked against measurements, which we have only for pairs of noble gases. Pairs of noble gases missed our check against 26 curves of 14 pairs, which were fitted to the scattering of fast beams between 1954 and 1974, and mostly come from one review (Leonas, Sov. Phys. Usp. 15, 266 (1973)). At the middles of those curves, from 0.4 to 78 eV, r²SCAN's closest approach is off by a mean 5.4% (the mark was 5%, the signed mean is +3.7% and the worst 13%), CCSD(T)'s by 5.4% and the ZBL formula's by 9.7%. In its changes between pairs, of a mean 0.61 Å, r²SCAN is off by 21% (the mark was a third), with the right sign in 219 of the 222 over 0.1 Å.", "doubts": ["All the methods lack spin–orbit coupling, which is strong in Tl. In rough tests of six pairs with W, Pt, Pb or Bi (smeared r²SCAN without spin, in the double-zeta basis), it raised the repulsion by 8 to 48% at 2 to 5 eV, and moved it by up to 5% near 35 eV, and by at most 0.6% over 200 eV. So the last few eV are probably too low, and the free atom's spin needn't be the real one's."], "free_atoms_in_r²SCAN": {"Ge": {"spin": 2, "highest_filled_level_eV": -4.69}, "Tl": {"spin": 1, "highest_filled_level_eV": -2.89}}, "energies_eV": [{"distance_Å": 0.35, "r²SCAN": 8949.8, "LDA": 8928.9, "PBE0": 8944.3, "ωB97M-V": 8949.0, "Hartree–Fock": 8956.7, "ZBL": 9771.3, "Kr–C": 8802.0, "Molière": 10024.2}, {"distance_Å": 0.4, "r²SCAN": 6165.6, "LDA": 6148.5, "PBE0": 6161.5, "ωB97M-V": 6165.2, "Hartree–Fock": 6171.8, "ZBL": 6729.2, "Kr–C": 6005.6, "Molière": 7154.4}, {"distance_Å": 0.45, "r²SCAN": 4361.0, "LDA": 4346.4, "PBE0": 4357.9, "ωB97M-V": 4361.2, "Hartree–Fock": 4367.7, "ZBL": 4765.4, "Kr–C": 4208.6, "Molière": 5214.2}, {"distance_Å": 0.5, "r²SCAN": 3115.8, "LDA": 3103.4, "PBE0": 3113.2, "ωB97M-V": 3116.0, "Hartree–Fock": 3121.1, "ZBL": 3451.9, "Kr–C": 3015.3, "Molière": 3859.0}, {"distance_Å": 0.6, "r²SCAN": 1644.6, "LDA": 1636.5, "PBE0": 1643.2, "ωB97M-V": 1645.0, "Hartree–Fock": 1647.1, "ZBL": 1909.0, "Kr–C": 1631.4, "Molière": 2184.1}, {"distance_Å": 0.7, "r²SCAN": 935.0, "LDA": 929.0, "PBE0": 934.3, "ωB97M-V": 935.5, "Hartree–Fock": 937.6, "ZBL": 1112.8, "Kr–C": 930.9, "Molière": 1274.4}, {"distance_Å": 0.8, "r²SCAN": 563.2, "LDA": 558.2, "PBE0": 563.0, "ωB97M-V": 564.0, "Hartree–Fock": 567.2, "MP2": 565.6, "CCSD(T)": 566.1, "ZBL": 674.7, "Kr–C": 551.8, "Molière": 759.6}, {"distance_Å": 0.9, "r²SCAN": 348.2, "LDA": 344.1, "PBE0": 348.4, "ωB97M-V": 349.1, "Hartree–Fock": 352.7, "MP2": 349.5, "CCSD(T)": 350.4, "ZBL": 422.0, "Kr–C": 336.3, "Molière": 460.1}, {"distance_Å": 1.0, "r²SCAN": 217.4, "LDA": 214.0, "PBE0": 217.6, "ωB97M-V": 218.1, "Hartree–Fock": 221.4, "MP2": 217.8, "CCSD(T)": 218.7, "ZBL": 270.9, "Kr–C": 209.1, "Molière": 282.2}, {"distance_Å": 1.1, "r²SCAN": 135.7, "LDA": 132.9, "PBE0": 136.0, "ωB97M-V": 136.4, "Hartree–Fock": 139.2, "MP2": 135.6, "CCSD(T)": 136.4, "ZBL": 178.0, "Kr–C": 132.1, "Molière": 174.8}, {"distance_Å": 1.2, "r²SCAN": 85.5, "LDA": 83.24, "PBE0": 85.85, "ωB97M-V": 86.16, "Hartree–Fock": 88.56, "MP2": 85.2, "CCSD(T)": 85.99, "ZBL": 119.3, "Kr–C": 84.36, "Molière": 109.2}, {"distance_Å": 1.3, "r²SCAN": 54.31, "LDA": 52.39, "PBE0": 54.68, "ωB97M-V": 54.93, "Hartree–Fock": 57.17, "MP2": 53.95, "CCSD(T)": 54.69, "ZBL": 81.47, "Kr–C": 54.38, "Molière": 68.69}, {"distance_Å": 1.4, "r²SCAN": 34.59, "LDA": 32.91, "PBE0": 34.96, "ωB97M-V": 35.18, "Hartree–Fock": 37.35, "MP2": 34.24, "CCSD(T)": 34.94, "ZBL": 56.58, "Kr–C": 35.31, "Molière": 43.47}, {"distance_Å": 1.5, "r²SCAN": 21.92, "LDA": 20.42, "PBE0": 22.29, "ωB97M-V": 22.49, "Hartree–Fock": 24.62, "MP2": 21.62, "CCSD(T)": 22.26, "ZBL": 39.91, "Kr–C": 23.06, "Molière": 27.65}, {"distance_Å": 1.6, "r²SCAN": 13.69, "LDA": 12.33, "PBE0": 14.04, "ωB97M-V": 14.23, "Hartree–Fock": 16.31, "MP2": 13.44, "CCSD(T)": 14.03, "ZBL": 28.54, "Kr–C": 15.14, "Molière": 17.66}, {"distance_Å": 1.8, "r²SCAN": 4.76, "LDA": 3.627, "PBE0": 5.061, "ωB97M-V": 5.246, "Hartree–Fock": 7.198, "MP2": 4.613, "CCSD(T)": 5.081, "ZBL": 15.12, "Kr–C": 6.606, "Molière": 7.291}, {"distance_Å": 2.0, "r²SCAN": 0.934, "LDA": -0.018, "PBE0": 1.175, "ωB97M-V": 1.384, "Hartree–Fock": 2.5, "MP2": 0.869, "CCSD(T)": 1.207, "ZBL": 8.334, "Kr–C": 2.919, "Molière": 3.048}, {"distance_Å": 2.2, "r²SCAN": -1.109, "LDA": -1.685, "PBE0": -0.905, "ωB97M-V": -0.657, "Hartree–Fock": 0.253, "MP2": -1.002, "CCSD(T)": -0.766, "ZBL": 4.731, "Kr–C": 1.304, "Molière": 1.287}, {"distance_Å": 2.4, "r²SCAN": -1.975, "LDA": -2.465, "PBE0": -1.803, "ωB97M-V": -1.542, "Hartree–Fock": -0.788, "MP2": -1.837, "CCSD(T)": -1.663, "ZBL": 2.746, "Kr–C": 0.587, "Molière": 0.548}], "closest_approach": {"about": "The turning point of a head-on collision with that energy in the centre-of-mass frame, by interpolating each method's energies.", "values": [{"energy_eV": 1, "distance_Å": {"r²SCAN": 1.995, "LDA": 1.926, "PBE0": 2.013, "ωB97M-V": 2.029, "Hartree–Fock": 2.116, "MP2": 1.99, "CCSD(T)": 2.016, "ZBL": 2.788, "Kr–C": 2.266, "Molière": 2.259}, "formulas'_errors_in_%_of_r²SCAN's_distance": {"ZBL": 39.7, "Kr–C": 13.6, "Molière": 13.2}, "of_the_methods_but_Hartree–Fock": {"spread_in_%_of_r²SCAN's_distance": 5.2, "against_ZBL": "all stop the atoms closer together"}}, {"energy_eV": 3, "distance_Å": {"r²SCAN": 1.875, "LDA": 1.825, "PBE0": 1.888, "ωB97M-V": 1.899, "Hartree–Fock": 1.97, "MP2": 1.868, "CCSD(T)": 1.889, "ZBL": 2.367, "Kr–C": 1.993, "Molière": 2.004}, "formulas'_errors_in_%_of_r²SCAN's_distance": {"ZBL": 26.3, "Kr–C": 6.3, "Molière": 6.9}, "of_the_methods_but_Hartree–Fock": {"spread_in_%_of_r²SCAN's_distance": 3.9, "against_ZBL": "all stop the atoms closer together"}}, {"energy_eV": 10, "distance_Å": {"r²SCAN": 1.663, "LDA": 1.639, "PBE0": 1.67, "ωB97M-V": 1.674, "Hartree–Fock": 1.722, "MP2": 1.659, "CCSD(T)": 1.67, "ZBL": 1.938, "Kr–C": 1.7, "Molière": 1.728}, "formulas'_errors_in_%_of_r²SCAN's_distance": {"ZBL": 16.5, "Kr–C": 2.2, "Molière": 3.9}, "of_the_methods_but_Hartree–Fock": {"spread_in_%_of_r²SCAN's_distance": 2.1, "against_ZBL": "all stop the atoms closer together"}}, {"energy_eV": 30, "distance_Å": {"r²SCAN": 1.431, "LDA": 1.42, "PBE0": 1.434, "ωB97M-V": 1.436, "Hartree–Fock": 1.452, "MP2": 1.429, "CCSD(T)": 1.434, "ZBL": 1.585, "Kr–C": 1.438, "Molière": 1.482}, "formulas'_errors_in_%_of_r²SCAN's_distance": {"ZBL": 10.7, "Kr–C": 0.5, "Molière": 3.5}, "of_the_methods_but_Hartree–Fock": {"spread_in_%_of_r²SCAN's_distance": 1.1, "against_ZBL": "all stop the atoms closer together"}}, {"energy_eV": 100, "distance_Å": {"r²SCAN": 1.166, "LDA": 1.161, "PBE0": 1.167, "ωB97M-V": 1.167, "Hartree–Fock": 1.173, "MP2": 1.165, "CCSD(T)": 1.167, "ZBL": 1.246, "Kr–C": 1.162, "Molière": 1.219}, "formulas'_errors_in_%_of_r²SCAN's_distance": {"ZBL": 6.8, "Kr–C": -0.3, "Molière": 4.5}, "of_the_methods_but_Hartree–Fock": {"spread_in_%_of_r²SCAN's_distance": 0.6, "against_ZBL": "all stop the atoms closer together"}}, {"energy_eV": 300, "distance_Å": {"r²SCAN": 0.932, "LDA": 0.929, "PBE0": 0.932, "ωB97M-V": 0.932, "Hartree–Fock": 0.935, "MP2": 0.932, "CCSD(T)": 0.933, "ZBL": 0.977, "Kr–C": 0.924, "Molière": 0.987}, "formulas'_errors_in_%_of_r²SCAN's_distance": {"ZBL": 4.8, "Kr–C": -0.8, "Molière": 6.0}, "of_the_methods_but_Hartree–Fock": {"spread_in_%_of_r²SCAN's_distance": 0.4, "against_ZBL": "all stop the atoms closer together"}}, {"energy_eV": 1000, "distance_Å": {"r²SCAN": 0.687, "LDA": 0.686, "PBE0": 0.687, "ωB97M-V": 0.688, "Hartree–Fock": 0.688, "ZBL": 0.721, "Kr–C": 0.687, "Molière": 0.746}, "formulas'_errors_in_%_of_r²SCAN's_distance": {"ZBL": 4.8, "Kr–C": -0.1, "Molière": 8.6}, "of_the_methods_but_Hartree–Fock": {"spread_in_%_of_r²SCAN's_distance": 0.2, "against_ZBL": "all stop the atoms closer together"}}, {"energy_eV": 3000, "distance_Å": {"r²SCAN": 0.506, "LDA": 0.505, "PBE0": 0.506, "ωB97M-V": 0.506, "Hartree–Fock": 0.506, "ZBL": 0.523, "Kr–C": 0.501, "Molière": 0.543}, "formulas'_errors_in_%_of_r²SCAN's_distance": {"ZBL": 3.4, "Kr–C": -1.0, "Molière": 7.5}, "of_the_methods_but_Hartree–Fock": {"spread_in_%_of_r²SCAN's_distance": 0.1, "against_ZBL": "all stop the atoms closer together"}}]}, "momentum_transfer_cross_section": {"about": "The classical scattering integral of 1 − cos θ over the impact area, at that energy in the centre-of-mass frame, by our own quadrature. A calculated curve counts only where it's positive, so the pair's attraction is left out. The nuclear stopping is the energy that the moving atom loses to one at rest, integrated over the impact area, and so is that area times half its loss in a head-on collision. It's for the elements' mean masses, and leaves out electronic stopping.", "values": [{"energy_eV": 100, "area_Å²": {"r²SCAN": 4.87, "LDA": 4.82, "PBE0": 4.87, "ωB97M-V": 4.88, "Hartree–Fock": 4.93, "MP2": 4.86, "CCSD(T)": 4.87, "ZBL": 5.62, "Kr–C": 4.82, "Molière": 5.24}, "formulas'_errors_in_%_of_r²SCAN's_area": {"ZBL": 15.5, "Kr–C": -0.9, "Molière": 7.7}, "nuclear_stopping": {"Ge on Tl": {"energy_in_the_laboratory_eV": 136, "eV_Å²": {"r²SCAN": 255.0, "ZBL": 295.0}}, "Tl on Ge": {"energy_in_the_laboratory_eV": 381, "eV_Å²": {"r²SCAN": 718.0, "ZBL": 829.0}}}}, {"energy_eV": 300, "area_Å²": {"r²SCAN": 3.19, "LDA": 3.17, "PBE0": 3.19, "ωB97M-V": 3.19, "Hartree–Fock": 3.21, "MP2": 3.19, "CCSD(T)": 3.19, "ZBL": 3.52, "Kr–C": 3.13, "Molière": 3.53}, "formulas'_errors_in_%_of_r²SCAN's_area": {"ZBL": 10.5, "Kr–C": -1.8, "Molière": 10.6}, "nuclear_stopping": {"Ge on Tl": {"energy_in_the_laboratory_eV": 407, "eV_Å²": {"r²SCAN": 501.0, "ZBL": 554.0}}, "Tl on Ge": {"energy_in_the_laboratory_eV": 1144, "eV_Å²": {"r²SCAN": 1410.0, "ZBL": 1560.0}}}}, {"energy_eV": 1000, "area_Å²": {"r²SCAN": 1.81, "LDA": 1.81, "PBE0": 1.81, "ωB97M-V": 1.81, "Hartree–Fock": 1.82, "ZBL": 1.98, "Kr–C": 1.79, "Molière": 2.1}, "formulas'_errors_in_%_of_r²SCAN's_area": {"ZBL": 9.2, "Kr–C": -1.0, "Molière": 15.8}, "nuclear_stopping": {"Ge on Tl": {"energy_in_the_laboratory_eV": 1355, "eV_Å²": {"r²SCAN": 951.0, "ZBL": 1040.0}}, "Tl on Ge": {"energy_in_the_laboratory_eV": 3814, "eV_Å²": {"r²SCAN": 2670.0, "ZBL": 2920.0}}}}, {"energy_eV": 3000, "area_Å²": {"r²SCAN": 0.998, "LDA": 0.996, "PBE0": 0.998, "ωB97M-V": 0.998, "Hartree–Fock": 0.999, "ZBL": 1.08, "Kr–C": 0.99, "Molière": 1.17}, "formulas'_errors_in_%_of_r²SCAN's_area": {"ZBL": 8.4, "Kr–C": -0.9, "Molière": 17.6}, "nuclear_stopping": {"Ge on Tl": {"energy_in_the_laboratory_eV": 4066, "eV_Å²": {"r²SCAN": 1570.0, "ZBL": 1700.0}}, "Tl on Ge": {"energy_in_the_laboratory_eV": 11442, "eV_Å²": {"r²SCAN": 4420.0, "ZBL": 4790.0}}}}]}, "electronic_states": {"about": "In r²SCAN. The screening is the energy as a share of the bare nuclei's repulsion. The spin is the excess of electrons with one spin over those with the other, or 2S. Where S² is well over S(S + 1), the determinant mixes several spin states, and its spin needn't be the true ground state's. Other methods' spins are given where their lowest configuration's differs. A dipole is positive if the second atom's end is. The next configuration's energy is over the lowest's, and is given only where one that was run lies within 1 eV. It has to differ in its numbers of σ, π, δ or φ electrons, or of doubly filled orbitals.", "values": [{"distance_Å": 0.35, "screening": 0.0839, "electrons": "40 σ, 47 π, 20 δ, 6 φ", "spin": 1, "S²": 1.76, "highest_filled_level_eV": -3.67, "dipole_D": -2.29, "spin_in_other_methods": {"LDA": 3, "PBE0": 3, "ωB97M-V": 3, "Hartree–Fock": 3}, "next_configuration_eV": 0.61, "starts_tried": 22}, {"distance_Å": 0.4, "screening": 0.0661, "electrons": "40 σ, 48 π, 20 δ, 5 φ", "spin": 1, "S²": 0.75, "highest_filled_level_eV": -4.98, "dipole_D": -3.65, "starts_tried": 16}, {"distance_Å": 0.45, "screening": 0.0526, "electrons": "40 σ, 48 π, 21 δ, 4 φ", "spin": 1, "S²": 0.76, "highest_filled_level_eV": -2.44, "dipole_D": -3.1, "next_configuration_eV": 0.25, "starts_tried": 11}, {"distance_Å": 0.5, "screening": 0.0417, "electrons": "41 σ, 48 π, 20 δ, 4 φ", "spin": 1, "S²": 0.76, "highest_filled_level_eV": -2.93, "dipole_D": 1.01, "next_configuration_eV": 0.55, "starts_tried": 9}, {"distance_Å": 0.6, "screening": 0.0264, "electrons": "41 σ, 48 π, 20 δ, 4 φ", "spin": 1, "S²": 0.75, "highest_filled_level_eV": -2.38, "dipole_D": 2.61, "starts_tried": 8}, {"distance_Å": 0.7, "screening": 0.0175, "electrons": "41 σ, 48 π, 20 δ, 4 φ", "spin": 1, "S²": 0.75, "highest_filled_level_eV": -2.14, "dipole_D": -0.08, "starts_tried": 8}, {"distance_Å": 0.8, "screening": 0.0121, "electrons": "41 σ, 48 π, 20 δ, 4 φ", "spin": 1, "S²": 0.75, "highest_filled_level_eV": -2.56, "dipole_D": -2.56, "starts_tried": 7}, {"distance_Å": 0.9, "screening": 0.0084, "electrons": "41 σ, 48 π, 20 δ, 4 φ", "spin": 1, "S²": 0.75, "highest_filled_level_eV": -5.84, "dipole_D": -1.2, "starts_tried": 6}, {"distance_Å": 1.0, "screening": 0.00582, "electrons": "41 σ, 48 π, 20 δ, 4 φ", "spin": 1, "S²": 0.76, "highest_filled_level_eV": -6.24, "dipole_D": -0.37, "next_configuration_eV": 0.17, "starts_tried": 6}, {"distance_Å": 1.1, "screening": 0.004, "electrons": "42 σ, 47 π, 20 δ, 4 φ", "spin": 1, "S²": 0.76, "highest_filled_level_eV": -5.93, "dipole_D": -0.3, "starts_tried": 6}, {"distance_Å": 1.2, "screening": 0.00275, "electrons": "42 σ, 47 π, 20 δ, 4 φ", "spin": 1, "S²": 0.76, "highest_filled_level_eV": -5.65, "dipole_D": 0.16, "starts_tried": 6}, {"distance_Å": 1.3, "screening": 0.00189, "electrons": "42 σ, 47 π, 20 δ, 4 φ", "spin": 1, "S²": 0.76, "highest_filled_level_eV": -5.44, "dipole_D": 0.47, "starts_tried": 8}, {"distance_Å": 1.4, "screening": 0.0013, "electrons": "42 σ, 47 π, 20 δ, 4 φ", "spin": 1, "S²": 0.76, "highest_filled_level_eV": -5.26, "dipole_D": 0.69, "starts_tried": 9}, {"distance_Å": 1.5, "screening": 0.000881, "electrons": "42 σ, 47 π, 20 δ, 4 φ", "spin": 1, "S²": 0.76, "highest_filled_level_eV": -5.12, "dipole_D": 0.87, "starts_tried": 10}, {"distance_Å": 1.6, "screening": 0.000587, "electrons": "42 σ, 47 π, 20 δ, 4 φ", "spin": 1, "S²": 0.76, "highest_filled_level_eV": -4.98, "dipole_D": 1.03, "starts_tried": 10}, {"distance_Å": 1.8, "screening": 0.00023, "electrons": "42 σ, 47 π, 20 δ, 4 φ", "spin": 1, "S²": 0.76, "highest_filled_level_eV": -4.73, "dipole_D": 1.29, "next_configuration_eV": 0.66, "starts_tried": 10}, {"distance_Å": 2.0, "screening": 5e-05, "electrons": "43 σ, 46 π, 20 δ, 4 φ", "spin": 3, "S²": 3.76, "highest_filled_level_eV": -4.37, "dipole_D": 0.62, "spin_in_other_methods": {"LDA": 1, "ωB97M-V": 1, "MP2": 1, "CCSD(T)": 1}, "next_configuration_eV": 0.02, "starts_tried": 13}, {"distance_Å": 2.2, "screening": -6.54e-05, "electrons": "43 σ, 46 π, 20 δ, 4 φ", "spin": 3, "S²": 3.76, "highest_filled_level_eV": -4.61, "dipole_D": 0.97, "next_configuration_eV": 0.56, "starts_tried": 14}, {"distance_Å": 2.4, "screening": -0.000127, "electrons": "43 σ, 46 π, 20 δ, 4 φ", "spin": 3, "S²": 3.76, "highest_filled_level_eV": -4.76, "dipole_D": 1.42, "next_configuration_eV": 0.96, "starts_tried": 14}]}, "convergence_with_the_basis": [{"distance_Å": 0.5, "r²SCAN_eV": {"double_zeta": 3150.9, "triple_zeta": 3115.8, "quadruple_zeta": 3111.5}, "triple_over_quadruple_in_%": 0.1}, {"distance_Å": 0.9, "r²SCAN_eV": {"double_zeta": 352.2, "triple_zeta": 348.2, "quadruple_zeta": 346.7}, "triple_over_quadruple_in_%": 0.4}, {"distance_Å": 1.4, "r²SCAN_eV": {"double_zeta": 35.02, "triple_zeta": 34.59, "quadruple_zeta": 34.42}, "triple_over_quadruple_in_%": 0.5}, {"distance_Å": 1.8, "r²SCAN_eV": {"double_zeta": 4.911, "triple_zeta": 4.76, "quadruple_zeta": 4.706}, "triple_over_quadruple_in_%": 1.2}], "against_VASP": {"about": "How close VASP's PAW files can come. These are other runs than those above: r²SCAN without spin and with Fermi smearing of 0.3 eV, for the pair and its atoms, so that both codes treat spin and occupations alike. The values are free energies. VASP had its PBE-made files, a cubic box of 11 Å and the stated cutoff. Its error is against PySCF with all electrons, and includes those of its frozen cores, its overlapping spheres, its cutoff and its box, and that of PySCF's basis. The box's reached 3.5% in tests with Cs, at 3 eV. VASP's error is given as a percentage only where the all-electron repulsion is over 3 eV. A null is a run that didn't converge or finish, as VASP's may not where its spheres overlap far.", "values": [{"distance_Å": 1.1, "all_electrons_eV": 135.6, "VASP_eV": {"Ge and Tl at 400 eV": 55.3, "Ge_d and Tl_d at 400 eV": 85.41, "Ge_sv_GW and Tl_sv_GW at 900 eV": 164.1}, "error_in_%": {"Ge and Tl at 400 eV": -59.2, "Ge_d and Tl_d at 400 eV": -37.0, "Ge_sv_GW and Tl_sv_GW at 900 eV": 21.0}}, {"distance_Å": 1.2, "all_electrons_eV": 85.4, "VASP_eV": {"Ge and Tl at 400 eV": 42.65, "Ge_d and Tl_d at 400 eV": 58.48, "Ge_sv_GW and Tl_sv_GW at 900 eV": 96.41}, "error_in_%": {"Ge and Tl at 400 eV": -50.1, "Ge_d and Tl_d at 400 eV": -31.5, "Ge_sv_GW and Tl_sv_GW at 900 eV": 12.9}}, {"distance_Å": 1.3, "all_electrons_eV": 54.21, "VASP_eV": {"Ge and Tl at 400 eV": 32.28, "Ge_d and Tl_d at 400 eV": 41.19, "Ge_sv_GW and Tl_sv_GW at 900 eV": 58.05}, "error_in_%": {"Ge and Tl at 400 eV": -40.5, "Ge_d and Tl_d at 400 eV": -24.0, "Ge_sv_GW and Tl_sv_GW at 900 eV": 7.1}}, {"distance_Å": 1.4, "all_electrons_eV": 34.48, "VASP_eV": {"Ge and Tl at 400 eV": 23.84, "Ge_d and Tl_d at 400 eV": 29.03, "Ge_sv_GW and Tl_sv_GW at 900 eV": 35.74}, "error_in_%": {"Ge and Tl at 400 eV": -30.9, "Ge_d and Tl_d at 400 eV": -15.8, "Ge_sv_GW and Tl_sv_GW at 900 eV": 3.7}}, {"distance_Å": 1.5, "all_electrons_eV": 21.82, "VASP_eV": {"Ge and Tl at 400 eV": 17.05, "Ge_d and Tl_d at 400 eV": 20.0, "Ge_sv_GW and Tl_sv_GW at 900 eV": 22.24}, "error_in_%": {"Ge and Tl at 400 eV": -21.8, "Ge_d and Tl_d at 400 eV": -8.3, "Ge_sv_GW and Tl_sv_GW at 900 eV": 1.9}}, {"distance_Å": 1.6, "all_electrons_eV": 13.59, "VASP_eV": {"Ge and Tl at 400 eV": 11.71, "Ge_d and Tl_d at 400 eV": 13.28, "Ge_sv_GW and Tl_sv_GW at 900 eV": 13.77}, "error_in_%": {"Ge and Tl at 400 eV": -13.8, "Ge_d and Tl_d at 400 eV": -2.2, "Ge_sv_GW and Tl_sv_GW at 900 eV": 1.4}}, {"distance_Å": 1.8, "all_electrons_eV": 4.655, "VASP_eV": {"Ge and Tl at 400 eV": 4.622, "Ge_d and Tl_d at 400 eV": 4.863, "Ge_sv_GW and Tl_sv_GW at 900 eV": 4.741}, "error_in_%": {"Ge and Tl at 400 eV": -0.7, "Ge_d and Tl_d at 400 eV": 4.5, "Ge_sv_GW and Tl_sv_GW at 900 eV": 1.9}}, {"distance_Å": 2.0, "all_electrons_eV": 0.8, "VASP_eV": {"Ge and Tl at 400 eV": 1.028, "Ge_d and Tl_d at 400 eV": 0.848, "Ge_sv_GW and Tl_sv_GW at 900 eV": 0.83}}, {"distance_Å": 2.2, "all_electrons_eV": -0.864, "VASP_eV": {"Ge and Tl at 400 eV": -0.656, "Ge_d and Tl_d at 400 eV": -0.861, "Ge_sv_GW and Tl_sv_GW at 900 eV": -0.853}}, {"distance_Å": 2.4, "all_electrons_eV": -1.56, "VASP_eV": {"Ge and Tl at 400 eV": -1.431, "Ge_d and Tl_d at 400 eV": -1.562, "Ge_sv_GW and Tl_sv_GW at 900 eV": -1.557}}]}, "run_times": ["a free atom's levels in PySCF, in r²SCAN and then Hartree–Fock, to choose its frozen core, 2 runs (1 atoms): 3 to 9 s each on 16 vCPUs (AMD EPYC).", "all-electron runs of a free atom in PySCF: a search of its configurations in r²SCAN, and then LDA, PBE0, ωB97M-V, Hartree–Fock, MP2 and CCSD(T), 2 runs (1 atoms): 18 to 54 s each on 16 vCPUs (AMD EPYC).", "all-electron runs of the pair at each distance in PySCF: a search of its configurations in r²SCAN, and then LDA, PBE0, ωB97M-V, Hartree–Fock, MP2 and CCSD(T) (2 atoms): 4,201 s on 32 vCPUs (AMD EPYC).", "a search of the pair's configurations, in all-electron Hartree–Fock in PySCF (2 atoms): 1,194 s on 32 vCPUs (AMD EPYC).", "all-electron r²SCAN single points without spin in PySCF, of the pair and its atoms (2 atoms): 169 s on 16 vCPUs (Intel Xeon)."]}